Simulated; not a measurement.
{"formula": "PbInNpCl6", "space_group": "P-31c", "property": "Mössbauer parameters", "of": {"nucleus": "237Np"}, "method": {"name": "r²SCAN", "program": "dft", "known_error": "In our tests its isomer shifts missed 6 measured ones by 6 mm/s on average, of a range of 92."}, "notes": ["The parameters are for atoms at rest. They are calculated with harder PAW data than usual. Velocities are for the γ ray of 59.54 keV. They are calculated without the U, on the structure and in the magnetic order that r²SCAN+U gave. The coupling is eQVzz, for the ground level's tabulated quadrupole moment Q of +3886 mb (Stone, IAEA, INDC(NDS)-0833, 2021).", "The isomer shift is against NpAl₂, from the density at the nucleus by a straight line that is fitted to the measured shifts of 6 sites. So few sites, of which only one is in a metal, make the known error itself unsure. The one of Np(VI) was missed by 16 mm/s when it was left out of the fit. We haven't compared this nucleus's calculated couplings with measured ones.", "Spin–orbit coupling is left out, which can move the gradients at and beside Pb, In and Np. In our tests it moved some heavy elements' by next to nothing, and Bi's in Bi₂Se₃ by over half.", "The gradients are those of the magnetic state, whose order, uneven filling of the orbitals or slight distortion can give a site a gradient or an asymmetry that the structure's symmetry forbids.", "The remaining notes are on the crystal's structure and ground state.", "The ground state's moments on neptunium are the spins alone, without the orbital moments that spin–orbit coupling brings. The real moments on neptunium, and their order, may be quite different, or they may vanish.", "With spin–orbit coupling a gap in r²SCAN+U is usually too narrow, so it needn't be nearer the real one than the gap without.", "r²SCAN+U can choose the wrong magnetic order, or give one to a crystal that really has none."], "caution": "The crystal's structure or ground state is in some doubt; see the notes after the results.", "values": {"sites": {"Np": {"isomer_shift_mm_per_s": 29, "quadrupole_coupling_mm_per_s": null}}}, "structure": {"cell": {"a": 7.4, "c": 13.184}, "sites": [["Pb", "2c", "1/3", "2/3", 0.25], ["In", "2b", 0, 0, 0], ["Np", "2d", "2/3", "1/3", 0.25], ["Cl", "12i", 0.0144, 0.3727, 0.6308]], "relaxed_in": "r²SCAN+U (U = 1 eV on Np)", "starting_structure": "a calculated one from the Alexandria database"}, "ground_state": {"method": "r²SCAN+U", "program": "dft", "energy_above_hull_meV_per_atom": 62, "magnetic_order": "ferromagnetic", "kind_of_order_is_decided_in_this_method": false}, "notes_on_the_results": {"notes": ["At Np the calculation gives a quadrupole coupling eQVzz of −2.09 mm/s, from Vzz = −1.07 along c and η = 0, with Vzz in 10²¹ V/m².", "No quadrupole coupling is given as a value, since the f shell may be partly filled, and this calculation can't be relied on for which of its orbitals are filled.", "No hyperfine field is given, since at Np it usually comes mostly from the 5f electrons' orbital moment, which needs spin–orbit coupling.", "The remaining notes are on the crystal's structure and ground state.", "The magnetic order is undecided, since the lowest states are too close to rank with confidence. The spins lie 7.4 Å or more apart and hardly couple, so they would be paramagnetic at all but the lowest temperatures.", "The gap depends on the order: in r²SCAN+U and on the same k-points, another state, with opposed spins and no net moment, has a gap that is 0.07 eV wider.", "The electrons with a U may settle in several states, and this is the lowest that a search found in this cell."]}, "run_times": {"this_property": ["r²SCAN single point (18 atoms, 18 k-points, spin-polarised): 82 s on 4 vCPUs (Intel Xeon).", "r²SCAN single point (18 atoms, 75 k-points, spin-polarised): 29 s on 16 vCPUs (Intel Xeon).", "r²SCAN single point with electric field gradients (18 atoms, 75 k-points, spin-polarised, 800 eV cutoff): 2.1 min on 16 vCPUs (Intel Xeon).", "Together these used 47 vCPU-minutes."]}}